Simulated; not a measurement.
{"property": "migration barrier of a dopant or an impurity", "host": "ZrSiO4", "host_structure": "zircon-type", "guest": "Au", "defect": "interstitial Au", "charge": 1, "unpaired_electrons": 0, "choice_of_charge": "A rough first look in r²SCAN tried the charges +3, +1 and −1. This one was taken as the lowest of those over part of the gap. It needn't be the stable one at a given Fermi level.", "definition": "The highest point of the lowest path that was found on which the guest can travel without end in at least one direction, counted from the defect's lowest form (a form is a relaxed local minimum), at a fixed charge and spin. As for diffusion in equilibrium, the path needn't pass through that form, though a guest that starts there has to get out of it first. The guest may take a host atom's site while that atom stays beside it (within 3.3 Å for the lowest form, unless the path has a lower one, and about 4.7 Å on the way, or 0.3 Å more in the larger cell). It leaves out the energy to form the defect, and any trapping at others.", "method": "Plane-wave PAW DFT in our DFT code, on the host's r²SCAN lattice, with the supercell fixed and all atoms free. Forms were relaxed from many starts and joined by climbing-image elastic bands, in r²SCAN at 420 eV, in 96 sites with one mean-value k-point. The search then went on from its low forms and hops in 324 sites with the Γ point. In all it took 67 relaxations and 37 bands in r²SCAN. r²SCAN's barrier is from single points on the deciding structures, at 520 eV with one mean-value k-point. HSE06's adds to each of those the change from r²SCAN to HSE06 in the 96-site cell, where both relaxed the forms and the bands. HSE06 had no search of its own. The barrier has no spin polarisation. Single points at 420 eV, with the searches' k-points, then tested the lowest form and the highest saddle against r²SCAN's triplet and, if that lay under 2.5 eV above, against a start with opposite spins. Warnings about magnetism can come from those. A charged cell has a uniform background, and no correction, which would nearly cancel in a barrier. There is no zero-point, thermal, spin–orbit or added dispersion term.", "known_errors": "Against measured barriers of interstitials, r²SCAN missed 13 in covalent semiconductors, mostly silicon, by 0.11 eV on average (at worst 0.75 too low); 5 of H, Li and He in TiO₂, SnO₂ and In₂O₃ by 0.42 eV on average (at worst 1.15 too low); and 10 loosely measured ones, most in nitrides, by 0.43 eV on average (at worst 1.15 too low). HSE06 did about as well. None was of a halogen or in HfO₂, ZrO₂ or Al₂O₃, and a measured barrier can include trapping or be along a harder direction. The search can miss a lower form or path. A second one, with other random starts and twice the effort, moved 3 of 97 barriers by over 0.1 eV. VASP, on the same structures, came within 0.02 eV of 18 r²SCAN barriers of closed-shell defects in hosts with a gap, on average, and 0.11 at worst.", "migration_barrier_eV": {"r2SCAN": 0.18, "HSE06": 0.15}, "r2SCAN_barrier_is_for_travel": "along [0 0 1]", "directions": {"about": "These are r²SCAN's as relaxed, and those by extent count from form A. Directions and planes are in the conventional cell, and stand for their equivalents, which together may span more dimensions than one path does. All but the lowest had a lighter search, and so are upper bounds.", "r2SCAN_barriers_by_extent_of_travel_eV": {"along [0 0 1]": 0.18, "in all three dimensions": 2.65}}, "path": {"about": "Structures and energies here are r²SCAN's as relaxed, before the final single points, and energies count from form A. A letter stands for all of a form's copies by symmetry, and a hop may be taken either way. Up to five of the lowest forms are listed, with those on the path. Other atoms than those named may lie well off their sites.", "forms": {"A": {"r2SCAN_energy_eV": 0.0, "is": "Au between the sites. Nearest to the guest are 2 O at 2.03 to 2.04 Å, 2 O at 2.47 Å and 2 Si at 2.52 to 2.53 Å."}, "B": {"r2SCAN_energy_eV": 1.3, "is": "Au between the sites. Nearest to the guest are 1 O at 1.97 Å and 2 O at 2.18 to 2.31 Å."}}, "hops": [{"hop": 1, "between": ["A", "A"], "largest_moves": "Au by 1.5 Å", "r2SCAN_energies_along_it_eV": [0.0, 0.09, 0.18, 0.09, 0.0], "is_the_highest": true}], "a_sequence_of_hops_that_repeats": [1], "at_the_highest_saddle": "Nearest to the guest are 4 O at 2.16 to 2.25 Å, 1 Si at 2.53 Å, 1 Zr at 2.66 Å and 2 O at 2.68 Å."}, "r2SCAN_as_relaxed_by_sites_in_the_supercell_eV": {"96": 0.19, "324": 0.18, "96, for the larger cell's form and saddle": 0.19}, "structures": {"about": "The cells are the host's r²SCAN ones. The atoms are those within 4.5 Å of the guest, in Å from it, as r²SCAN relaxed them. The saddle needn't lie beside the lowest form.", "space_group": "I4_1/amd (141)", "conventional_cell_ang": [[6.624, 0.0, 0.0], [0.0, 6.624, 0.0], [0.0, 0.0, 5.988]], "supercell_ang": [[-9.935, 9.935, 8.982], [9.935, -9.935, 8.982], [9.935, 9.935, -8.982]], "lowest_form": ["Au 0.00 0.00 0.00", "O -0.28 2.00 -0.22", "O -0.28 -2.00 0.22", "O 2.12 -0.45 -1.19", "O 2.12 0.43 1.19", "Si -1.60 1.77 0.82", "Si -1.60 -1.79 -0.81", "O -1.65 -0.54 -1.90", "O -1.65 0.52 1.90", "Zr 2.04 1.74 -0.77", "Zr 2.04 -1.76 0.77", "O 0.66 1.62 -2.60", "O 0.66 -1.63 2.60", "O -2.70 1.68 -0.35", "Zr -1.49 1.68 -2.29", "O -2.70 -1.70 0.36", "Zr -1.49 -1.69 2.29", "Si 1.93 1.66 2.25", "Si 1.93 -1.68 -2.25", "O 1.94 2.87 1.16", "O 1.94 -2.89 -1.16", "O 0.65 1.63 3.25", "O 0.65 -1.65 -3.25", "O -1.57 2.95 1.90", "O -1.57 -2.97 -1.89", "Zr -1.46 1.68 3.78", "O 1.90 3.77 -1.18", "Zr -1.46 -1.69 -3.77", "O 4.05 1.69 -0.35", "O 1.90 -3.79 1.18", "O 4.05 -1.71 0.35", "O -1.43 0.43 -4.16", "O -1.43 -0.45 4.16", "O -1.47 3.75 -1.84", "O -1.46 -3.77 1.84", "O 3.11 1.70 -2.68", "O 3.11 -1.72 2.68", "Si 1.86 1.64 -3.72", "Si 1.86 -1.66 3.73"], "highest_saddle": ["Au 0.00 0.00 0.00", "O -2.07 -0.38 -0.49", "O 0.39 2.07 0.49", "O 1.92 -0.51 -1.07", "O 0.51 -1.91 1.07", "Si 1.79 -1.79 0.00", "Zr -1.88 1.88 0.00", "O -1.80 0.50 1.91", "O -0.50 1.80 -1.91", "Si -1.79 -1.64 -1.52", "Si 1.65 1.79 1.52", "Zr -1.80 -1.67 1.54", "Zr 1.67 1.81 -1.54", "O -0.49 -1.57 -2.51", "O 1.57 0.50 2.51", "O -1.73 -2.82 -0.40", "O 2.82 1.73 0.40", "O 1.70 -2.92 -1.13", "O 2.92 -1.70 1.13", "O 1.59 0.50 -3.38", "O -0.50 -1.59 3.38", "Zr 1.64 -1.64 -3.01", "Zr 1.64 -1.63 3.02", "Si -1.72 1.75 -2.99", "Si -1.75 1.72 2.99", "O -2.96 1.80 -1.93", "O -1.80 2.96 1.93", "O -3.88 1.76 0.42", "O -1.76 3.88 -0.42", "O -2.95 -1.69 -2.63", "O 1.70 2.95 2.63", "O -3.84 -1.64 1.11", "O 1.64 3.85 -1.11", "O -1.73 0.50 -4.03", "O -0.50 1.73 4.03"]}, "warnings_in_any_run_including_those_set_aside": {"cutoff_below_recommended": "The cutoff of 420 eV is below the recommended 500 eV.", "changed_orbitals": "An atom's p, d or f electrons moved to other orbitals or atoms between two SCF runs.", "barrier_in_doubt": "The path is highest at an end point, so it has no barrier, to the accuracy of force_tolerance.", "neb_end_point": "The last end point is at least 1.270 eV higher than another geometry on the same side of the energy maximum, so the barrier from this end point is underestimated.", "neb_electronic_states": "The barrier may be based on energies from two different electronic states."}, "run_times": ["a first look at one charge, with several r²SCAN relaxations side by side, in our DFT code (97 atoms): 344 s on 16 vCPUs (AMD EPYC).", "a stretch of the search, which is many r²SCAN relaxations and elastic bands, in our DFT code, 2 runs (97 to 325 atoms): 1,934 to 4,645 s each on 16 vCPUs (AMD EPYC).", "r²SCAN single point, in our DFT code, 2 runs (97 atoms): 17 to 25 s each on 16 vCPUs (AMD EPYC).", "r²SCAN single point, at the higher cutoff and on the finer mesh, in our DFT code, 2 runs (325 atoms): 93 to 101 s each on 16 vCPUs (AMD EPYC).", "relaxations in r²SCAN and then in HSE06, in our DFT code (97 atoms): 80 s on 16 vCPUs (AMD EPYC).", "elastic bands in r²SCAN and then in HSE06, with their ends' relaxations, in our DFT code (97 atoms): 317 s on 16 vCPUs (AMD EPYC).", "HSE06 single point, in our DFT code (97 atoms): 52 s on 16 vCPUs (AMD EPYC).", "r²SCAN single points that test a closed shell against spin-polarised states, in our DFT code, 3 runs (97 to 325 atoms): 50 to 251 s each on 16 vCPUs (AMD EPYC)."]}